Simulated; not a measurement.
{"formula": "HfAuGe2", "space_group": "P4/nmm", "property": "Mössbauer parameters", "of": {"nucleus": "197Au"}, "method": {"name": "r²SCAN", "program": "dft", "known_error": "Those of linear gold(I) were 11 to 38% too small, and those of square-planar gold(III) up to 1.9 mm/s off, most of all where the measured one is near zero."}, "notes": ["Spin–orbit coupling is left out, which can move the gradients at and beside Hf and Au. In our tests it moved some heavy elements' by next to nothing, and Bi's in Bi₂Se₃ by over half."], "values": {"sites": {"Au": {"isomer_shift_mm_per_s": null, "quadrupole_splitting_mm_per_s": 0.74, "Vzz_1e21_V_per_m2": 6.99, "asymmetry": 0, "Vzz_axis": "along c"}}}, "structure": {"origin_choice": 2, "cell": {"a": 3.897, "c": 9.391}, "sites": [["Hf", "2c", 0.25, 0.25, 0.2726], ["Au", "2a", 0.75, 0.25, 0], ["Ge", "2b", 0.75, 0.25, 0.5], ["Ge", "2c", 0.25, 0.25, 0.7908]], "relaxed_in": "r²SCAN", "starting_structure": "a guess, made by putting other elements into another crystal's structure, and relaxing or resizing it with learned potentials"}, "ground_state": {"method": "r²SCAN", "program": "dft", "energy_above_hull_meV_per_atom": 92, "magnetic_order": "none"}, "notes_on_the_results": {"notes": ["The parameters are for atoms at rest. Velocities are for the γ ray of 77.3 keV. The splitting has the sign of eQVzz, for the ground level's tabulated quadrupole moment Q of +547 mb (Stone, IAEA, INDC(NDS)-0833, 2021).", "At Au the isomer shift comes out as +1.08 mm/s.", "By Löwdin's projections in the DFT code, Au's d orbitals hold 9.63 electrons, and dxy + dx²−y² − (dxz + dyz)/2 − dz² is +0.04, with z along the axis of Vzz. These counts move charge from anions to cations, so they compare only between sites with like neighbours, and to about 0.03 electron. A positive imbalance makes Vzz more positive, but uneven p orbitals, which aren't counted, often outweigh it.", "The isomer shift is against a source in Pt, from the density at the nucleus by a straight line that is fitted to the measured shifts of 12 sites. It misses those by nearly a fifth of their range, so the shift isn't given as a value."]}, "run_times": {"this_property": ["r²SCAN single point with electric field gradients (8 atoms, 2,700 k-points): 96 s on 4 vCPUs (Intel Xeon).", "r²SCAN single point with electric field gradients on a coarser k-mesh as a check (8 atoms, 1,280 k-points): 31 s on 4 vCPUs (Intel Xeon).", "r²SCAN single point (8 atoms, 600 k-points): 26 s on 4 vCPUs (AMD EPYC).", "Together these used 10 vCPU-minutes."]}}